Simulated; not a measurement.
{"formula": "Ba3Al10TiO20", "space_group": "C2/m", "property": "spin–orbit splittings at the band edges", "method": {"name": "r²SCAN with spin–orbit coupling", "program": "dft", "known_error": "In our tests on 11 semiconductors with no atom heavier than tellurium, r²SCAN's split-off energies were typically 5% under the measured ones (in Carrier and Wei, arXiv:cond-mat/0403409), while its gaps are usually too narrow, and its spin splittings have had only one test against measurement (Sakano et al., arXiv:1205.3005)."}, "notes": ["The bands, and so the gap, were made self-consistent with spin–orbit coupling, with no atom moved.", "The crystal has an inversion, which with time reversal keeps every level twofold, so no band's spins are split.", "Coordinates of k are in the reciprocal axes of the conventional cell.", "The remaining notes are on the crystal's structure and ground state.", "In a wide-gap oxide of Ti, V, Nb, Ta, Mo or W, the gap in r²SCAN is typically 0 to 15% below the measured edge of absorption, by our tests."], "values": {"r²SCAN_gap_without_the_coupling_eV": 3.76, "r²SCAN_gap_with_the_coupling_eV": 3.76, "valence_top_at": "zone-boundary point k = (1, 0, 0)", "conduction_bottom_at": "zone-boundary point k = (1, 0, −0.5)", "valence_spin_splitting_meV": 0, "valence_spin_splitting_coefficient_α_eV_Å": 0, "conduction_spin_splitting_meV": 0, "conduction_spin_splitting_coefficient_α_eV_Å": 0}, "structure": {"cell": {"a": 15.604, "b": 11.39, "c": 4.982, "beta": 107.88}, "sites": [["Ba", "2a", 0, 0, 0], ["Ba", "4i", 0.2785, 0, 0.2514], ["Al", "4h", 0, 0.3637, 0.5], ["Al", "8j", 0.1366, 0.2863, 0.1637], ["Al", "8j", 0.1466, 0.1396, 0.6589], ["Ti", "2b", 0, 0.5, 0], ["O", "4i", 0.1061, 0, 0.5339], ["O", "4i", 0.4372, 0, 0.6066], ["O", "8j", 0.071, 0.3769, 0.8875], ["O", "8j", 0.0849, 0.2552, 0.4328], ["O", "8j", 0.1387, 0.1509, 0.0015], ["O", "8j", 0.2392, 0.3563, 0.3111]], "relaxed_in": "r²SCAN", "starting_structure": "a calculated one from the Materials Project"}, "ground_state": {"method": "r²SCAN", "program": "dft", "energy_above_hull_meV_per_atom": 9, "magnetic_order": "none"}, "notes_on_the_results": {"notes": ["Without the coupling, neither edge is a threefold level that lies clear of the other bands, so no split-off energy is given."]}, "run_times": {"this_property": ["r²SCAN+SOC single point with band energies (34 atoms, 24 k-points, with a search for the band edges over many further k-points): 41 s on 16 vCPUs (AMD EPYC)."]}}